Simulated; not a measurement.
{"formula": "Ca3MoO6", "space_group": "R-3", "property": "Seebeck coefficient against doping and temperature", "of": {"carriers": "holes"}, "method": {"name": "Boltzmann equation at a constant relaxation time, on r²SCAN's bands with spin–orbit coupling", "program": "The DFT code and BoltzTraP2 26.3.1"}, "notes": ["BoltzTraP2 interpolated the bands from 100 k-points that symmetry leaves distinct, and misses further points near the edges by about 2 meV.", "Each mass is that of one parabolic band with as many holes and the same conductivity or Seebeck coefficient.", "The values without an axis are for grains of all orientations side by side.", "While one sign of carrier conducts, the coefficient depends on how the relaxation time changes with energy, and not on its length. The second set of values has scattering in proportion to the density of states, which in doped crystals missed measurements by more, nearly always falling short, and sometimes had the wrong sign.", "Doping only moves the Fermi level in the static crystal's bands, which is crude at 10²¹ per cm³. Phonon drag and polarons are left out, and whether the crystal can be so doped or so heated isn't calculated.", "The remaining notes are on the crystal's structure and ground state.", "The gap in r²SCAN is typically 20 to 30% too narrow, by our tests."], "caution": "Some of these results are doubtful; see the notes after them.", "structure": {"cell": {"a": 9.346, "c": 10.939}, "sites": [["Ca", "18f", 0.0422, 0.2699, 0.2047], ["Mo", "3a", 0, 0, 0], ["Mo", "3b", 0, 0, 0.5], ["O", "18f", 0.0264, 0.1776, 0.8962], ["O", "18f", 0.027, 0.1851, 0.4037]], "relaxed_in": "r²SCAN", "starting_structure": "a calculated one from the Alexandria database"}, "values": {"net_doping_per_cm3": [1e+18, 1e+19, 1e+20, 1e+21], "seebeck_coefficient_microvolt_per_K": {"300 K": [777, 579, 380, 180], "600 K": [831, 633, 434, 236], "900 K": [862, 663, 465, 266]}, "seebeck_coefficient_with_scattering_by_density_of_states_microvolt_per_K": {"300 K": [770, 572, 373, 171], "600 K": [814, 616, 417, 218], "900 K": [843, 645, 446, 247]}, "seebeck_coefficient_by_axis_microvolt_per_K": {"a": {"300 K": [776, 578, 379, 180], "600 K": [832, 633, 435, 236], "900 K": [862, 664, 466, 267]}, "c": {"300 K": [779, 580, 382, 182], "600 K": [830, 632, 434, 235], "900 K": [860, 662, 463, 264]}}, "conductivity_over_relaxation_time_1e18_per_ohm_m_s": {"300 K": [0.0052, 0.052, 0.51, 4.9], "600 K": [0.004, 0.039, 0.39, 3.8], "900 K": [0.0031, 0.031, 0.31, 2.9]}, "conductivity_over_relaxation_time_by_axis_1e18_per_ohm_m_s": {"a": {"300 K": [0.0057, 0.057, 0.56, 5.4], "600 K": [0.0043, 0.043, 0.43, 4.1], "900 K": [0.0034, 0.034, 0.34, 3.2]}, "c": {"300 K": [0.0042, 0.042, 0.41, 3.9], "600 K": [0.0032, 0.032, 0.32, 3.0], "900 K": [0.0025, 0.025, 0.25, 2.4]}}, "fermi_level_below_the_valence_band_top_eV": {"300 K": [-0.19, -0.13, -0.07, 0.0], "600 K": [-0.41, -0.3, -0.18, -0.05], "900 K": [-0.66, -0.48, -0.3, -0.12]}, "conductivity_mass_in_electron_masses": {"300 K": [5.5, 5.5, 5.5, 5.8], "600 K": [7.1, 7.1, 7.2, 7.5], "900 K": [9.2, 9.2, 9.2, 9.6]}, "seebeck_mass_in_electron_masses": {"300 K": [9.0, 9.0, 8.9, 8.1], "600 K": [6.8, 6.8, 6.8, 6.5], "900 K": [5.8, 5.8, 5.8, 5.6]}, "highest_power_factor_over_relaxation_time_1e10_W_per_m_K2_s": {"300 K": 16, "600 K": 21, "900 K": 21}, "doping_at_that_power_factor_per_cm3": {"300 K": 1e+21, "600 K": 1e+21, "900 K": 1e+21}, "seebeck_coefficient_at_that_power_factor_microvolt_per_K": {"300 K": 184, "600 K": 236, "900 K": 266}, "gap_of_these_bands_eV": 2.98}, "ground_state": {"method": "r²SCAN", "program": "dft", "energy_above_hull_meV_per_atom": 0, "magnetic_order": "none"}, "notes_on_the_results": {"notes": ["The holes are so heavy that they may hop rather than move in bands, which the calculation assumes.", "The bands have a gap of 2.98 eV, against a gap of 2.99 eV without spin–orbit coupling.", "Within 0.3 eV of their top, the valence bands have maxima at the zone-boundary point k = (0.5, 0.5, 0) (one valley), at the zone-boundary point k = (0, 1, 0.5) (one valley, 0.07 eV lower), at the zone-boundary point k = (0, 1, 0.5) (one valley, 0.08 eV lower) and at the zone-boundary point k = (0, 1, 0.5) (one valley, shared by 2 bands, 0.17 eV lower). Here k is in the reciprocal axes of the conventional cell. Valleys with a barrier of under 15 meV between them count as one.", "The highest power factor is sought among the dopings of 10¹⁷ to 10²¹ per cm³ that give the coefficient the carriers' own sign, and leave the Fermi level within 0.5 eV of the gap. At 600 and 900 K it is still rising at one of those limits."], "on_the_method": {"known_error": "In our only tests with gaps over 1 eV in r²SCAN, on three oxides and TiCoSb, whose gaps reach 2.2 eV, it fell short of all 14 measured coefficients, typically by a third."}}, "run_times": {"this_property": ["r²SCAN+SOC single point with band energies, 2 runs (20 atoms, 54 k-points): 17 s (bands at 26 k-points) and 86 s (bands at 106 k-points) on 16 vCPUs (AMD EPYC).", "BoltzTraP2, band interpolation and Boltzmann transport (20 atoms, 23 bands, 100 irreducible k-points): 4 s on 4 vCPUs (AMD EPYC).", "BoltzTraP2, band interpolation and search for valleys (20 atoms, 23 bands, 100 irreducible k-points): 2 s on 4 vCPUs (AMD EPYC).", "Together these used 28 vCPU-minutes."]}}